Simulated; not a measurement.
{"formula": "Ga7Se10", "space_group": "R32", "property": "Seebeck coefficient against doping and temperature", "of": {"carriers": "holes"}, "method": {"name": "Boltzmann equation at a constant relaxation time, on r²SCAN's bands with spin–orbit coupling and without rVV10", "program": "The DFT code and BoltzTraP2 26.3.1", "known_error": "In our only tests with gaps over 1 eV in r²SCAN, on three oxides and TiCoSb, whose gaps reach 2.2 eV, it fell short of all 14 measured coefficients, typically by a third. Our checks add no k-points between the lines that a note describes, so a value can occasionally be off by several times what they show, above all where many bands cross near an edge, as in a supercell."}, "notes": ["Each mass is that of one parabolic band with as many holes and the same conductivity or Seebeck coefficient.", "The values without an axis are for grains of all orientations side by side.", "While one sign of carrier conducts, the coefficient depends on how the relaxation time changes with energy, and not on its length. The second set of values has scattering in proportion to the density of states, which in doped crystals missed measurements by more, nearly always falling short, and sometimes had the wrong sign.", "The highest power factor is sought among the dopings of 10¹⁷ to 10²¹ per cm³ that give the coefficient the carriers' own sign, and leave the Fermi level within 0.5 eV of the gap.", "Doping only moves the Fermi level in the static crystal's bands, which is crude at 10²¹ per cm³. Phonon drag and polarons are left out, and whether the crystal can be so doped or so heated isn't calculated.", "The remaining notes are on the crystal's structure and ground state.", "The gap in r²SCAN+rVV10 is typically 20 to 30% too narrow, by our tests."], "caution": "Some of these results are doubtful; see the notes after them.", "structure": {"cell": {"a": 13.298, "c": 16.694}, "sites": [["Ga", "6c", 0, 0, 0.0733], ["Ga", "18f", 0.0047, 0.4179, 0.7494], ["Ga", "18f", 0.0794, 0.1938, 0.2713], ["Se", "6c", 0, 0, 0.3306], ["Se", "9d", 0.5861, 0, 0], ["Se", "9e", 0.1749, 0, 0.5], ["Se", "18f", 0.0311, 0.465, 0.393], ["Se", "18f", 0.0557, 0.8648, 0.1311]], "relaxed_in": "r²SCAN+rVV10", "starting_structure": "a guess, made by putting other elements into another crystal's structure, and relaxing or resizing it with learned potentials"}, "values": {"net_doping_per_cm3": [1e+18, 1e+19, 1e+20, 1e+21], "seebeck_coefficient_microvolt_per_K": {"300 K": [676, 478, 278, 64], "600 K": [722, 523, 324, 129], "900 K": [757, 558, 360, 165]}, "seebeck_coefficient_with_scattering_by_density_of_states_microvolt_per_K": {"300 K": [686, 488, 292, 111], "600 K": [757, 558, 360, 167], "900 K": [794, 595, 397, 200]}, "seebeck_coefficient_by_axis_microvolt_per_K": {"a": {"300 K": [668, 469, 269, 42], "600 K": [687, 488, 288, 68], "900 K": [704, 506, 306, 96]}, "c": {"300 K": [686, 488, 289, 87], "600 K": [753, 555, 357, 169], "900 K": [790, 591, 393, 196]}}, "conductivity_over_relaxation_time_1e18_per_ohm_m_s": {"300 K": [0.0048, 0.048, 0.46, 3.4], "600 K": [0.0034, 0.034, 0.33, 2.7], "900 K": [0.0029, 0.029, 0.29, 2.6]}, "conductivity_over_relaxation_time_by_axis_1e18_per_ohm_m_s": {"a": {"300 K": [0.004, 0.04, 0.39, 2.6], "600 K": [0.0024, 0.024, 0.23, 1.6], "900 K": [0.0017, 0.017, 0.16, 1.2]}, "c": {"300 K": [0.0063, 0.063, 0.62, 4.9], "600 K": [0.0053, 0.053, 0.52, 4.9], "900 K": [0.0054, 0.054, 0.54, 5.5]}}, "undoped_seebeck_coefficient_microvolt_per_K": {"900 K": -807}, "undoped_seebeck_coefficient_with_scattering_by_density_of_states_microvolt_per_K": {"900 K": -1027}, "undoped_seebeck_coefficient_by_axis_microvolt_per_K": {"a": {"900 K": -941}, "c": {"900 K": -654}}, "undoped_conductivity_over_relaxation_time_1e18_per_ohm_m_s": {"900 K": 2.8e-05}, "undoped_conductivity_over_relaxation_time_by_axis_1e18_per_ohm_m_s": {"a": {"900 K": 2.2e-05}, "c": {"900 K": 3.9e-05}}, "undoped_carriers_of_each_sign_per_cm3": {"900 K": 1800000000000000.0}, "fermi_level_below_the_valence_band_top_eV": {"300 K": [-0.16, -0.1, -0.04, 0.04], "600 K": [-0.36, -0.24, -0.12, 0.03], "900 K": [-0.56, -0.38, -0.2, 0.01]}, "conductivity_mass_in_electron_masses": {"300 K": [5.9, 5.9, 6.1, 8.4], "600 K": [8.4, 8.4, 8.6, 10], "900 K": [9.6, 9.7, 9.8, 11]}, "seebeck_mass_in_electron_masses": {"300 K": [4.1, 4.1, 4.0, 2.2], "600 K": [2.9, 2.9, 2.9, 2.5], "900 K": [2.6, 2.6, 2.5, 2.4]}, "highest_power_factor_over_relaxation_time_1e10_W_per_m_K2_s": {"300 K": 4.3, "600 K": 5.2, "900 K": 7.2}, "doping_at_that_power_factor_per_cm3": {"300 K": 3e+20, "600 K": 5e+20, "900 K": 9e+20}, "seebeck_coefficient_at_that_power_factor_microvolt_per_K": {"300 K": 193, "600 K": 189, "900 K": 175}, "gap_of_these_bands_eV": 2.02}, "ground_state": {"method": "r²SCAN+rVV10", "program": "dft", "energy_above_hull_meV_per_atom": 3, "magnetic_order": "none"}, "notes_on_the_results": {"notes": ["The holes are so heavy that they may hop rather than move in bands, which the calculation assumes.", "The bands have a gap of 2.02 eV, against a gap of 2.04 eV without spin–orbit coupling.", "Within 0.3 eV of their top, the valence bands have maxima at a point near k = (0.33, 0.08, 0) (one valley, in one spin–orbit branch), at the zone-boundary point k = (0.5, 0, 0.5) (one valley, in one spin–orbit branch, 0.02 eV lower) and at a point near k = (0, 0.52, 0.54) (one valley, in one spin–orbit branch, 0.16 eV lower). Here k is in the reciprocal axes of the conventional cell. Valleys with a barrier of under 15 meV between them count as one. Where the coupling parts the spins, a valley that is named for a point may lie beside it. Where two bands cross, the interpolation can make the crossing look like a valley.", "The sums count the calculated bands' states within 1.2 eV of the band edges, with BoltzTraP2's limit on the Fermi function's argument (fd._FD_XMAX) set to 60. For the second set, our script finds the mean squared velocity at each energy in bins of 0.005 meV, on up to eight randomly shifted k-meshes.", "BoltzTraP2 interpolated the bands from 321 k-points that symmetry leaves distinct, and misses further points near the edges by about 1 meV. The crystal's lattice planes lie up to 9.5 Å apart, so each k-point near a band edge was put on a line of 12 across the zone, at right angles to those planes. As a check, the sums were repeated with lines of half as many, with other random shifts. That changes the given tables of Seebeck coefficients and conductivities by 2% or less, with a coefficient's size taken as at least 86 μV/K and at most 500.", "The undoped values hang on the gap, and the coefficient above all on the assumption that electrons and holes have the same relaxation time. At 900 K they hold only for a perfect crystal, since a real one's defects can outnumber so few carriers. At 300 and 600 K so few carriers cross the gap that they aren't given."]}, "run_times": {"this_property": ["r²SCAN single point (34 atoms, 3×3×3 k-mesh): 56 s on 4 vCPUs (AMD EPYC).", "r²SCAN single point (34 atoms, 54 k-points): 32 s on 16 vCPUs (AMD EPYC).", "r²SCAN single point with band energies, 2 runs (34 atoms, 3×3×3 k-mesh): 30 s (bands at 11 k-points) and 41 s (bands at 25 k-points) on 16 vCPUs (AMD EPYC).", "r²SCAN+SOC single point with band energies, 3 runs (34 atoms, 3×3×3 k-mesh): from 2.8 min (bands at 12 k-points) to 13 min (bands at 72 k-points) on 16 vCPUs (Intel Xeon), summing to 24 min.", "r²SCAN+SOC single point with band energies, 3 runs (34 atoms, 3×3×3 k-mesh): from 11 min (bands at 79 k-points) to 39 min (bands at 78 k-points) on 16 vCPUs (Intel Xeon), summing to 74 min.", "BoltzTraP2, band interpolation and Boltzmann transport, 2 runs (34 atoms, 40 bands): 18 s (321 irreducible k-points) and 19 s (235 irreducible k-points) on 4 vCPUs (AMD EPYC).", "BoltzTraP2, band interpolation and search for valleys (34 atoms, 40 bands, 91 irreducible k-points): 1 s on 4 vCPUs (AMD EPYC).", "Together these used 27 vCPU-hours."]}}